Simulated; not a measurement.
{"formula": "La8CoGa2", "space_group": "C2/m", "property": "plasma frequency and Fermi velocity", "method": {"name": "r²SCAN", "program": "The DFT code and BoltzTraP2 26.3.1", "known_error": "In our tests on 28 metals, its plasma frequencies missed the measured ones by 13% in the median and were mostly too high, most of all in the magnets Fe and FeSn, at 1.7 and 2.6 times the measured."}, "notes": ["BoltzTraP2 interpolated the bands from 3852 irreducible k-points. The sums over the Fermi surface are at 300 K, without spin–orbit coupling. The plasma frequency is Drude's, unscreened. All electrons are taken to have one mean free path λ, which isn't calculated. Correlations that make electrons heavier are left out.", "These are the figures of the magnetic order that is given, and can change much with that order.", "The remaining notes are on the crystal's structure and ground state.", "r²SCAN puts the magnetic metals Cr, Fe and Co too low in energy beside many of their compounds, so one that has been made can seem unstable, most of all where that element is among its competing phases.", "r²SCAN can give a metal moments that are too large, or that the real one lacks, and can choose the wrong order."], "values": {"plasma_frequency_eV": 2.12, "rms_fermi_velocity_1e5_m_per_s": 2.57, "resistivity_times_mean_free_path_1e-16_ohm_m2": 29.9, "lowest_plasma_frequency_eV": 1.72, "highest_plasma_frequency_eV": 2.4, "resistivity_times_mean_free_path_along_best_axis_1e-16_ohm_m2": 23.5, "resistivity_times_mean_free_path_along_worst_axis_1e-16_ohm_m2": 42.4, "spin_polarisation_of_current_percent": 10}, "structure": {"cell": {"a": 19.364, "b": 5.13, "c": 6.9, "beta": 106.5}, "sites": [["La", "4i", 0.0889, 0, 0.4405], ["La", "4i", 0.1564, 0, 0.9655], ["La", "4i", 0.2875, 0, 0.7108], ["La", "4i", 0.483, 0, 0.2024], ["Co", "2a", 0, 0, 0], ["Ga", "4i", 0.3213, 0, 0.2828]], "relaxed_in": "r²SCAN", "starting_structure": "a calculated one from the Alexandria database"}, "ground_state": {"method": "r²SCAN", "program": "dft", "energy_above_hull_meV_per_atom": 37, "magnetic_order": "ferromagnetic"}, "notes_on_the_results": {"notes": ["The plasma frequency is 2.40 eV along b, 2.19 at 7° from c and 1.72 at 7° from the normal to the bc plane, with a root mean square of 2.12.", "The resistivity times λ is 23.5 × 10⁻¹⁶ Ω m² along b, 29.3 at 5° from c and 42.4 at 5° from the normal to the bc plane, with a harmonic mean of 29.9.", "The mean plasma frequency is 1.58 eV for the majority spin and 1.42 eV for the minority spin, which add in squares. In these sums the two spins have 0.38 and 0.40 states per eV and atom, with root-mean-square velocities of 2.73 and 2.41 × 10⁵ m/s. With one relaxation time, the current's spin polarisation is 10%, in favour of the majority spin."]}, "run_times": {"this_property": ["r²SCAN single point with band energies, 14 runs (11 atoms, 288 k-points, spin-polarised): from 96 s (bands at 70 k-points) to 2.7 min (bands at 666 k-points) on 16 vCPUs (AMD EPYC), summing to 30 min.", "BoltzTraP2, band interpolation and Boltzmann transport, 4 runs (11 atoms, 19 bands): from 3 s (70 irreducible k-points) to 11 s (1,332 irreducible k-points) on 4 vCPUs (AMD EPYC), summing to 22 s.", "BoltzTraP2, band interpolation and Boltzmann transport (11 atoms, 19 bands, 3,852 irreducible k-points): 39 s on 32 vCPUs (Intel Xeon).", "Together these used 8.3 vCPU-hours."]}}